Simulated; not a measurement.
{"formula": "Zr12InAl3", "space_group": "P4/mmm", "property": "electric field gradients and quadrupole couplings", "method": {"name": "r²SCAN", "program": "dft", "known_error": "In our tests on 74 crystals, 83 quadrupole couplings of various elements lay typically 10% from the measured ones, and within 25% four times in five, though small ones can be far off."}, "notes": ["The gradients are for atoms at rest. Vzz is the tensor's principal value of largest size. A coupling is the size of eQVzz/h, for the isotope's tabulated quadrupole moment Q (Stone, IAEA, INDC(NDS)-0833, 2021). A site's number counts its element's sites in the structure's order.", "Spin–orbit coupling is left out, which can move the gradients at and beside In. In our tests it moved some heavy elements' by next to nothing, and Bi's in Bi₂Se₃ by over half."], "caution": "Some of these results are doubtful; see the notes after them.", "values": {"sites": {"Zr1": {"Vzz_1e21_V_per_m2": -2.09, "asymmetry": 0.0, "isotope": "91Zr", "quadrupole_coupling_size_MHz": 8.89, "highest_NQR_line_MHz": 2.67}, "Zr2": {"Vzz_1e21_V_per_m2": null}, "Zr3": {"Vzz_1e21_V_per_m2": 0.93, "asymmetry": 0.0, "isotope": "91Zr", "quadrupole_coupling_size_MHz": 3.96, "highest_NQR_line_MHz": 1.19}, "Zr4": {"Vzz_1e21_V_per_m2": -0.88, "asymmetry": 0.11, "isotope": "91Zr", "quadrupole_coupling_size_MHz": 3.73, "highest_NQR_line_MHz": 1.12}, "Zr5": {"Vzz_1e21_V_per_m2": 0.72, "asymmetry": 0.21, "isotope": "91Zr", "quadrupole_coupling_size_MHz": 3.07, "highest_NQR_line_MHz": 0.913}, "In": {"Vzz_1e21_V_per_m2": 1.46, "asymmetry": 0.0, "isotope": "115In", "quadrupole_coupling_size_MHz": 27.2, "highest_NQR_line_MHz": 4.53}, "Al1": {"Vzz_1e21_V_per_m2": -0.07, "asymmetry": 0.0, "Vzz_axis": "along c", "isotope": "27Al", "quadrupole_coupling_size_MHz": 0.263, "highest_NQR_line_MHz": 0.079}, "Al2": {"Vzz_1e21_V_per_m2": -0.11, "asymmetry": 0.0, "Vzz_axis": "along c", "isotope": "27Al", "quadrupole_coupling_size_MHz": 0.394, "highest_NQR_line_MHz": 0.118}}}, "structure": {"cell": {"a": 4.401, "c": 17.59}, "sites": [["Zr", "1a", 0, 0, 0], ["Zr", "1b", 0, 0, 0.5], ["Zr", "2g", 0, 0, 0.2525], ["Zr", "4i", 0, 0.5, 0.1296], ["Zr", "4i", 0, 0.5, 0.3762], ["In", "1c", 0.5, 0.5, 0], ["Al", "1d", 0.5, 0.5, 0.5], ["Al", "2h", 0.5, 0.5, 0.2521]], "relaxed_in": "r²SCAN", "starting_structure": "a calculated one from the Alexandria database"}, "ground_state": {"method": "r²SCAN", "program": "dft", "energy_above_hull_meV_per_atom": 1, "magnetic_order": "none"}, "notes_on_the_results": {"notes": ["In 10²¹ V/m², Vzz comes out as +0.2 (asymmetry 0.00) at Zr2. That isn't given as a value, since it changes much with the k-points.", "At Al1, a coarser mesh of k-points changes the gradient by 10%.", "By Löwdin's projections, Al1's p orbital along the axis of Vzz holds 0.86 electrons, and the two across it 0.86 each on average; Al2's p orbital along the axis of Vzz holds 0.87 electrons, and the two across it 0.86 each on average. These counts move charge from anions to cations, so they compare only between sites with like neighbours, and to about 0.03 electron. In our tests an imbalance of under 0.2 electron followed the gradient poorly.", "At Zr1, Zr3, Zr4, Zr5 and In, a coarser mesh of k-points may change the gradient by up to a quarter, or by 0.04 × 10²¹ V/m² where it is small."]}, "run_times": {"this_property": ["r²SCAN single point with electric field gradients (16 atoms, 600 k-points): 11 s on 16 vCPUs (AMD EPYC).", "r²SCAN single point with electric field gradients (16 atoms, 256 k-points): 26 s on 4 vCPUs (AMD EPYC).", "r²SCAN single point (16 atoms, 676 k-points): 27 s on 16 vCPUs (AMD EPYC).", "Together these used 12 vCPU-minutes."]}}